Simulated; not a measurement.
{"material": "amorphous La₄₇Al₂₈Hf₂₅ oxynitride with 44% N", "nominal_atomic_percent": {"Al": 12.01, "Hf": 10.72, "La": 20.15, "N": 25.13, "O": 31.99}, "how_its_cells_were_made": "The learned potential PET-MAD-S 1.6 cooled 6 melts of about 98 atoms (starting temperature 4200 to 4500 K) at 92 to 99 K/ps, with its pressure corrected to DFT's, to 45% of their starting temperature, and then to 300 K in a few ps. VASP, in r²SCAN+rVV10 without spin, then relaxed each glass's atoms and volume at 0 K. Springs kept the hot anions from pairing. So fast a quench leaves more disorder than a real glass has, and the composition may really crystallise or unmix.", "cell": "Number 1 of 6. One cell's values scatter about the glass's.", "atoms_in_the_cell": {"Al": 12, "Hf": 11, "La": 19, "N": 25, "O": 31}, "structure": {"method": "A learned potential's quench, last relaxed in r²SCAN+rVV10 by our DFT code.", "cubic_cell_side_angstrom": 11.315, "positions_angstrom": {"Al": [[7.69, 6.73, 4.44], [0.69, 2.81, 10.39], [2.66, 1.09, 3.6], [2.4, 8.4, 8.19], [5.41, 2.24, 4.37], [0.65, 3.24, 3.25], [2.9, 4.19, 4.02], [5.38, 9.48, 7.75], [9.73, 4.29, 0.71], [2.55, 3.69, 0.74], [8.84, 1.67, 10.37], [6.13, 8.36, 2.22]], "Hf": [[8.33, 10.47, 1.33], [4.51, 7.65, 5.26], [8.09, 10.23, 8.97], [1.6, 10.15, 6.13], [10.4, 0.4, 5.01], [2.63, 0.31, 0.02], [10.2, 8.68, 6.65], [0.17, 0.08, 8.69], [5.23, 1.37, 8.93], [4.61, 0.14, 5.76], [0.57, 5.91, 2.13]], "La": [[5.86, 5.17, 1.96], [3.59, 5.34, 9.49], [9.89, 4.63, 5.63], [7.02, 4.24, 9.82], [8.46, 7.15, 0.31], [7.68, 6.86, 7.67], [10.97, 5.51, 9.23], [8.41, 2.72, 3.08], [7.44, 9.99, 4.58], [8.15, 1.86, 7.12], [1.49, 6.08, 6.1], [10.98, 0.99, 1.36], [5.2, 9.29, 10.75], [10.32, 8.42, 3.26], [5.53, 1.07, 1.47], [5.32, 4.37, 6.6], [2.87, 9.38, 2.65], [1.87, 2.53, 6.9], [0.69, 8.57, 11.07]], "N": [[0.07, 9.49, 5.07], [2.03, 4.35, 2.39], [7.84, 4.67, 0.88], [0.5, 0.55, 6.63], [9.5, 0.41, 9.11], [2.78, 8.07, 6.35], [0.95, 9.54, 8.11], [6.32, 10.13, 1.78], [9.54, 2.26, 5.15], [3.59, 2.52, 4.41], [8.52, 1.07, 0.81], [3.19, 0.37, 1.97], [7.68, 7.75, 2.91], [7.17, 1.97, 9.55], [8.74, 7.86, 5.51], [1.15, 7.85, 1.98], [10.59, 6.02, 0.52], [9.34, 10.96, 3.25], [10.48, 3.54, 2.27], [1.63, 2.1, 0.5], [5.36, 9.49, 5.94], [2.92, 10.96, 4.74], [5.99, 2.07, 6.11], [4.53, 0.5, 10.63], [10.16, 3.09, 10.59]], "O": [[3.96, 9.08, 8.71], [6.2, 6.61, 5.56], [9.92, 9.17, 0.95], [6.3, 11.02, 8.1], [3.69, 5.63, 4.69], [9.0, 10.77, 6.23], [11.08, 6.18, 3.93], [0.86, 1.46, 3.51], [6.03, 3.05, 2.95], [2.87, 9.51, 0.24], [8.0, 5.01, 4.2], [10.75, 6.79, 7.12], [7.97, 4.3, 7.32], [9.26, 8.76, 8.45], [6.56, 8.6, 8.69], [4.24, 4.23, 0.42], [5.79, 7.38, 0.76], [0.16, 4.16, 7.44], [4.73, 8.07, 3.32], [1.23, 1.77, 9.07], [1.62, 4.36, 10.53], [5.67, 5.82, 8.49], [3.01, 4.74, 7.3], [5.69, 0.52, 3.97], [1.23, 3.93, 4.83], [1.86, 7.04, 9.21], [0.66, 10.97, 10.8], [8.68, 6.06, 9.6], [7.7, 9.68, 10.79], [4.78, 3.3, 8.81], [3.77, 0.73, 7.47]]}}, "density": {"method": "The volume that VASP's r²SCAN+rVV10 gave after the learned potential's quench.", "known_error": "It was 4% from the measured density (root mean square) in 45 oxide glasses and dense films.", "g_per_cm3": 6.62}, "thermal_conductivity": {"method": "Calculated by the harmonic theory of Allen and Feldman, in r²SCAN+rVV10 without spin, by our plane-wave PAW DFT code. That relaxed the cell's atoms again at its volume, to 0.003 eV/Å, and found its force constants by perturbation theory, at 500 eV and Γ. They were interpolated to 4×4×4 wavevectors, with the long-ranged forces of the Born charges. A mode's diffusivity sums its couplings to the others by the heat flux, and we gave that sum's delta function a Gaussian's standard deviation of 1.1 meV, which is four spacings of the lower half of the modes. The modes have Bose–Einstein statistics, and the structure is frozen at every temperature. Anharmonicity, the long free paths of sound waves, any electrons' heat and a film's interfaces are left out.", "known_error": "It usually reads low, and it failed its check on films. For about 55 bulk oxide glasses at room temperature, it gave a median 0.8 of the measured value, and 0.65 to 1.1 for eight in ten. About a quarter of those were measured as diffusivities, which we multiplied by our own heat capacities. For 19 oxide and nitride films the median was 0.8 too, but that range was 0.5 to 1.6, and it predicted the changes between one laboratory's films no better than assuming none. In–Zn and In–Ga–Zn oxides read 0.45 to 0.75, and no oxide of Hf or Zr could be checked. Other temperatures are nearly unchecked, and the cold values can be much lower still, as Si₃N₄'s was at 100 K.", "at_300_k_w_per_m_k": 0.716, "along_x_y_and_z_at_300_k_w_per_m_k": [0.762, 0.688, 0.699], "by_temperature_w_per_m_k": {"100 K": 0.373, "150 K": 0.506, "200 K": 0.602, "250 K": 0.669, "300 K": 0.716, "400 K": 0.775, "500 K": 0.807, "600 K": 0.827}}, "dielectric_response": {"method": "Perturbation theory in r²SCAN+rVV10 by our DFT code, on a shifted 2×2×2 mesh, with the ions' part from the harmonic modes at Γ. One soft mode can dominate that part in a cell.", "known_error": "These weren't themselves checked against measurements. In 356 oxide cells both constants were a median 2% above those of a method in VASP, whose static constant erred by about 25% against measured oxides. That one was 1.6 to 1.8 times too high for five of nine films with much La or Zr, and only 0.4 to 0.6 of the four highest measured constants, those of Nb₂O₅, SrTa₂O₆, LaLuO₃ and a bismuth borate.", "electronic_dielectric_constant": 5.07, "static_dielectric_constant": 21.9, "mean_born_charges_e": {"Al": 2.62, "Hf": 4.34, "La": 4.07, "N": -3.05, "O": -2.59}}, "run_times": ["r²SCAN+rVV10 relaxation, perturbation theory with a field and Allen–Feldman sums in our DFT code (98 atoms): 675 s on 16 vCPUs (AMD EPYC)."]}